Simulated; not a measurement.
{"material": "amorphous SiO₂/largely crystalline HfO₂ with an oxide layer of 75% Sc and 25% Mg", "family": "dipole layers between amorphous silica and largely crystalline hafnia", "design": {"dopant": "Mg", "codopant": "Sc", "share": 75}, "added_cations_1e14_per_cm2": {"Mg": 1.81, "Sc": 5.44}, "method": "Learned potentials made this structure. NEP89 quenched the two films, and PET-MAD relaxed them, and then, with every mass set to 25 u, melted the middle of the stack at 5000 K, held it at 3200 K for 4.5 ps, cooled it to 1400 K in 9 ps and then to 100 K, and relaxed it. r²SCAN at 500 eV (PAW, Γ point, dipole correction) then relaxed it for up to 12 steps, towards 0.12 eV/Å. Atoms tagged 0 stayed where the potentials put them, and those tagged 2 moved as one body. The undoped stacks' and crystalline oxides' values were calculated beforehand in the DFT code, with the same PAW files. A threshold shift is the vacuum step of a blank, which is the same stack with a layer of HfO₂, less this stack's.", "check_against_measurements": "This method missed its check: for six elements, differences between mean shifts were 0.32 V off, where 0.25 was allowed and predicting no change gives 0.44. That supports a large change's direction, and not its size. The other quantities are unchecked. Measured with Sc alone, in other stacks: −0.05 V for a whole film of its oxide, with fixed charge taken out (Adachi et al., ECS Transactions 11(4), 157, 2007).", "limits": "There is no silicon channel, gate metal or fixed charge, and the layer was put at the interface by hand. The potentials have no explicit long-range electrostatics. PET-MAD's energies favour large dipoles more than r²SCAN's do, so it probably exaggerates differences between layers. The slab's free faces can set its gap. The melt's height is fixed by an assumed volume for each oxide, which the added thickness mostly repeats.", "note": "This is one small glass. Its step scatters from glass to glass by 0.6 to 1.2 V, depending on the layer, so only the mean of many is a prediction. A state's shares are as the DFT code divides it among the atoms, and another division would give other shares.", "zero_of_the_shifts": "The blank only adds HfO₂ to HfO₂, which should shift nothing, yet its vacuum step lies 0.26 ± 0.05 V from that of the stack with no layer, for an unknown cause. So the zero of these shifts is unsure by about that much, and those from the blank were mostly more negative than the measured ones. This layer's mean shift is negative from the blank and positive from the stack with no layer, so the calculation doesn't show which way it moves a threshold.", "threshold_shift_of_all_cells_V": {"mean": -0.183, "standard_error": 0.07, "cells": 128, "mean_from_the_stack_with_no_layer": 0.082}, "r2SCAN": {"vacuum_step_hafnia_less_silica_eV": -1.831, "slab_gap_eV": 3.906, "highest_filled_state_shares": {"O": 0.95, "Si": 0.01, "Hf": 0.02, "Mg": 0.0, "Sc": 0.02}, "lowest_empty_state_shares": {"O": 0.41, "Si": 0.0, "Hf": 0.58, "Mg": 0.0, "Sc": 0.01}, "threshold_shift_V": 0.171, "largest_force_left_eV_per_angstrom": 0.109, "dopants": {"Mg": {"effective_coordination_number": 4.11, "oxygen_bond_angstrom": 1.98, "share_of_its_oxygens_on_Si": 0.67, "share_of_its_oxygens_on_Hf": 0.44}, "Sc": {"effective_coordination_number": 5.14, "oxygen_bond_angstrom": 2.087, "share_of_its_oxygens_on_Si": 0.46, "share_of_its_oxygens_on_Hf": 0.65}}, "Si_O_Si_bridges": 41, "oxygens_on_one_Si": 14, "O_O_bonds": 0}, "structure_from_the_learned_potentials": {"cell_angstrom": [10.5, 10.5, 29.0], "elements": "O O O O O O Si O O O O Si O Si O O O O O O Si Si O O O Si O O Si Si O O Si O O O Si Si O O O Si O Si O Si O O O O O Si Si Si O O Si Si O Si O Si O Si O O O Si O O O Si O Hf Hf O O Hf O Hf Hf O O Hf O O Hf O O O O O Hf Hf Hf O O O O O O Hf O Hf O O O Hf O Hf O Hf Hf Hf O O Hf O O O O O O Hf O O O O O O O O Hf O O O Hf Hf O O Hf Hf O O O Mg O O Sc O Sc Sc Mg O O O Sc O Sc O Sc O O", "tags": "0111001010010010101010111001010000101100101101000110011100100100110111011222112211222222211111112221222212221112211111212111122211211221212221111111111111111111111", "positions_angstrom": [[5.513, 0.102, 5.783], [9.442, 0.748, 10.035], [1.717, 6.178, 13.399], [6.203, 6.929, 10.488], [1.048, 9.253, 6.546], [4.401, 6.578, 8.671], [4.363, 3.543, 9.959], [0.268, 1.223, 5.742], [6.95, 8.47, 13.216], [9.171, 1.807, 7.728], [7.974, 6.078, 5.613], [7.999, 3.631, 12.357], [6.774, 4.021, 6.592], [9.333, 6.546, 8.355], [8.462, 10.23, 12.218], [2.059, 8.61, 8.86], [8.091, 6.964, 15.027], [5.366, 3.629, 8.673], [9.391, 6.289, 9.937], [2.837, 3.448, 9.233], [5.098, 7.692, 9.593], [8.251, 4.642, 6.392], [4.442, 4.97, 10.85], [7.702, 3.621, 13.944], [7.017, 4.582, 11.468], [6.03, 10.327, 8.797], [4.247, 4.987, 6.629], [6.728, 0.222, 10.229], [10.263, 1.562, 8.88], [2.47, 8.928, 10.401], [8.074, 7.434, 7.8], [4.642, 2.486, 6.374], [9.298, 1.867, 6.108], [9.106, 3.44, 5.67], [0.768, 0.659, 12.991], [2.879, 0.58, 6.282], [7.539, 9.92, 13.542], [2.47, 6.542, 17.581], [4.71, 0.629, 8.256], [7.489, 8.835, 5.687], [6.545, 0.629, 13.85], [4.408, 0.924, 6.666], [1.682, 8.003, 11.48], [2.056, 0.984, 12.091], [7.22, 0.104, 7.743], [5.833, 5.646, 11.422], [5.75, 8.758, 8.56], [9.016, 5.047, 7.781], [2.831, 7.26, 6.726], [0.296, 8.478, 13.826], [2.196, 10.463, 10.799], [1.318, 0.357, 6.662], [1.547, 7.996, 7.452], [1.549, 3.473, 10.253], [1.846, 7.058, 16.112], [1.107, 4.988, 10.734], [7.268, 7.373, 6.367], [4.265, 6.544, 7.049], [9.444, 4.215, 11.887], [5.257, 3.793, 7.061], [1.049, 0.831, 8.199], [10.104, 5.478, 11.146], [5.643, 7.14, 6.407], [7.098, 10.354, 6.131], [4.755, 2.457, 11.066], [4.04, 8.493, 10.535], [0.276, 7.023, 7.735], [8.12, 0.734, 10.973], [5.487, 6.122, 12.895], [0.242, 2.97, 9.465], [8.124, 0.929, 5.47], [0.943, 7.43, 12.793], [2.248, 1.766, 19.228], [0.433, 1.884, 23.1], [0.434, 7.138, 23.098], [5.686, 3.037, 23.521], [7.28, 9.148, 18.022], [5.214, 8.832, 18.187], [9.188, 8.288, 23.523], [9.185, 9.723, 21.994], [0.365, 0.922, 19.442], [3.072, 5.119, 17.156], [2.179, 8.286, 23.524], [7.433, 7.14, 23.103], [7.433, 0.634, 21.513], [3.933, 0.634, 21.511], [2.184, 4.472, 22.001], [5.684, 8.288, 23.53], [9.184, 5.846, 23.472], [4.12, 2.534, 17.58], [6.152, 2.027, 19.549], [3.504, 7.8, 17.709], [3.214, 8.628, 15.751], [0.224, 8.109, 19.294], [4.638, 4.068, 16.076], [8.996, 1.956, 19.476], [7.437, 3.36, 21.707], [3.934, 5.885, 21.516], [0.437, 5.877, 21.518], [8.578, 9.589, 14.819], [0.435, 3.351, 21.709], [3.933, 7.136, 23.102], [5.681, 0.596, 23.468], [2.183, 9.721, 21.993], [10.147, 8.548, 17.413], [0.434, 8.601, 21.7], [2.187, 5.844, 23.473], [5.685, 4.477, 21.997], [3.485, 4.593, 14.516], [4.311, 1.326, 19.361], [6.716, 4.652, 19.446], [5.683, 9.725, 21.999], [9.188, 4.475, 22.0], [7.561, 0.361, 19.25], [1.777, 2.963, 15.958], [9.337, 9.912, 19.83], [10.259, 2.907, 16.202], [7.464, 1.243, 17.405], [2.182, 3.033, 23.529], [3.904, 10.477, 17.901], [3.934, 3.359, 21.712], [6.686, 3.584, 16.635], [9.145, 7.186, 19.936], [2.464, 1.414, 17.038], [2.088, 10.328, 15.673], [9.183, 0.594, 23.467], [3.935, 8.608, 21.714], [0.433, 0.627, 21.515], [5.623, 10.099, 19.816], [5.624, 7.396, 19.434], [7.433, 5.886, 21.519], [0.44, 1.245, 17.438], [8.419, 8.275, 16.615], [9.184, 3.036, 23.526], [5.682, 5.846, 23.471], [1.519, 9.688, 19.714], [7.434, 1.89, 23.096], [7.342, 6.524, 19.435], [7.433, 8.608, 21.712], [2.182, 0.591, 23.465], [3.933, 1.886, 23.097], [7.522, 3.144, 18.44], [9.09, 3.915, 17.445], [1.448, 6.596, 18.804], [1.86, 2.51, 11.51], [8.862, 7.739, 13.471], [5.822, 5.679, 15.69], [5.299, 8.701, 16.099], [7.92, 5.143, 15.879], [3.819, 7.759, 14.147], [5.007, 1.805, 12.961], [7.134, 1.974, 15.385], [3.599, 5.976, 13.171], [10.032, 6.71, 12.249], [3.377, 0.842, 12.996], [10.233, 4.658, 15.24], [1.694, 5.122, 15.209], [7.798, 2.157, 11.676], [5.826, 7.318, 14.534], [7.932, 6.508, 17.487], [0.146, 10.45, 14.615], [9.331, 1.605, 15.093], [5.185, 2.526, 14.83]]}, "structure_after_r2SCAN": {"cell_angstrom": [10.5, 10.5, 29.0], "elements": "O O O O O O Si O O O O Si O Si O O O O O O Si Si O O O Si O O Si Si O O Si O O O Si Si O O O Si O Si O Si O O O O O Si Si Si O O Si Si O Si O Si O Si O O O Si O O O Si O Hf Hf O O Hf O Hf Hf O O Hf O O Hf O O O O O Hf Hf Hf O O O O O O Hf O Hf O O O Hf O Hf O Hf Hf Hf O O Hf O O O O O O Hf O O O O O O O O Hf O O O Hf Hf O O Hf Hf O O O Mg O O Sc O Sc Sc Mg O O O Sc O Sc O Sc O O", "tags": "0111001010010010101010111001010000101100101101000110011100100100110111011222112211222222211111112221222212221112211111212111122211211221212221111111111111111111111", "positions_angstrom": [[5.513, 0.102, 5.783], [9.454, 0.714, 10.01], [1.713, 6.142, 13.265], [6.21, 6.914, 10.452], [1.048, 9.253, 6.546], [4.401, 6.578, 8.671], [4.352, 3.528, 9.937], [0.268, 1.223, 5.742], [6.904, 8.453, 13.082], [9.171, 1.807, 7.728], [7.974, 6.078, 5.613], [8.007, 3.621, 12.269], [6.774, 4.021, 6.592], [9.333, 6.546, 8.355], [8.48, 10.198, 12.173], [2.059, 8.61, 8.86], [8.04, 6.924, 14.854], [5.366, 3.629, 8.673], [9.377, 6.291, 9.928], [2.837, 3.448, 9.233], [5.094, 7.696, 9.589], [8.251, 4.642, 6.392], [4.434, 4.951, 10.827], [7.668, 3.646, 13.845], [7.044, 4.549, 11.336], [6.03, 10.327, 8.797], [4.247, 4.987, 6.629], [6.728, 0.21, 10.227], [10.263, 1.562, 8.88], [2.474, 8.948, 10.386], [8.074, 7.434, 7.8], [4.642, 2.486, 6.374], [9.298, 1.867, 6.108], [9.106, 3.44, 5.67], [0.702, 0.65, 12.894], [2.879, 0.58, 6.282], [7.498, 9.885, 13.447], [2.425, 6.504, 17.383], [4.71, 0.629, 8.256], [7.489, 8.835, 5.687], [6.506, 0.591, 13.737], [4.408, 0.924, 6.666], [1.647, 8.039, 11.438], [2.023, 0.984, 12.051], [7.22, 0.104, 7.743], [5.856, 5.609, 11.353], [5.75, 8.758, 8.56], [9.016, 5.047, 7.781], [2.831, 7.26, 6.726], [0.269, 8.456, 13.772], [2.209, 10.491, 10.748], [1.318, 0.357, 6.662], [1.547, 7.996, 7.452], [1.548, 3.476, 10.238], [1.807, 7.005, 15.918], [1.119, 5.003, 10.679], [7.268, 7.373, 6.367], [4.265, 6.544, 7.049], [9.465, 4.194, 11.833], [5.257, 3.793, 7.061], [1.049, 0.831, 8.199], [10.116, 5.465, 11.104], [5.643, 7.14, 6.407], [7.098, 10.354, 6.131], [4.742, 2.419, 11.01], [4.039, 8.49, 10.539], [0.276, 7.023, 7.735], [8.134, 0.711, 10.942], [5.519, 6.042, 12.834], [0.236, 2.968, 9.465], [8.124, 0.929, 5.47], [0.933, 7.421, 12.738], [2.194, 1.741, 19.008], [0.394, 1.848, 22.859], [0.394, 7.103, 22.857], [5.647, 3.001, 23.28], [7.241, 9.093, 17.817], [5.156, 8.802, 17.978], [9.148, 8.252, 23.282], [9.145, 9.688, 21.753], [0.324, 0.896, 19.209], [3.021, 5.072, 16.979], [2.139, 8.25, 23.283], [7.394, 7.104, 22.862], [7.394, 0.599, 21.272], [3.893, 0.598, 21.27], [2.144, 4.437, 21.76], [5.645, 8.252, 23.29], [9.145, 5.81, 23.231], [4.084, 2.501, 17.392], [6.111, 1.998, 19.352], [3.459, 7.757, 17.507], [3.159, 8.585, 15.542], [0.187, 8.07, 19.099], [4.613, 4.052, 15.918], [8.96, 1.916, 19.271], [7.398, 3.325, 21.466], [3.894, 5.85, 21.275], [0.397, 5.841, 21.278], [8.518, 9.553, 14.728], [0.396, 3.316, 21.468], [3.894, 7.101, 22.862], [5.641, 0.561, 23.227], [2.143, 9.686, 21.752], [10.136, 8.537, 17.224], [0.394, 8.565, 21.459], [2.147, 5.808, 23.232], [5.646, 4.441, 21.756], [3.481, 4.545, 14.34], [4.27, 1.303, 19.14], [6.643, 4.635, 19.251], [5.644, 9.689, 21.758], [9.148, 4.439, 21.759], [7.518, 0.319, 19.035], [1.743, 2.918, 15.739], [9.303, 9.875, 19.602], [10.229, 2.887, 16.008], [7.404, 1.205, 17.221], [2.142, 2.998, 23.288], [3.86, 10.451, 17.695], [3.895, 3.324, 21.471], [6.652, 3.563, 16.482], [9.102, 7.163, 19.746], [2.429, 1.373, 16.822], [2.042, 10.286, 15.493], [9.143, 0.558, 23.226], [3.895, 8.572, 21.473], [0.394, 0.591, 21.274], [5.581, 10.072, 19.593], [5.584, 7.374, 19.229], [7.393, 5.851, 21.278], [0.4, 1.184, 17.201], [8.409, 8.204, 16.455], [9.145, 3.0, 23.285], [5.642, 5.81, 23.23], [1.488, 9.655, 19.486], [7.395, 1.855, 22.855], [7.3, 6.504, 19.223], [7.393, 8.572, 21.471], [2.143, 0.556, 23.224], [3.893, 1.851, 22.856], [7.482, 3.127, 18.27], [9.063, 3.86, 17.272], [1.39, 6.556, 18.595], [1.857, 2.53, 11.508], [8.825, 7.729, 13.324], [5.777, 5.679, 15.595], [5.228, 8.694, 15.902], [7.896, 5.093, 15.685], [3.778, 7.718, 13.952], [4.968, 1.75, 12.872], [7.099, 1.935, 15.259], [3.597, 5.911, 12.98], [10.03, 6.696, 12.197], [3.322, 0.819, 12.978], [10.2, 4.637, 15.066], [1.682, 5.059, 15.028], [7.818, 2.136, 11.632], [5.791, 7.292, 14.406], [7.942, 6.438, 17.31], [0.09, 10.423, 14.523], [9.263, 1.592, 14.928], [5.168, 2.496, 14.708]]}, "run_times": ["melt and quench of 2 cells with the learned potential PET-MAD, 64 runs (163 atoms): 2,967 to 6,470 s each on 4 vCPUs (AMD EPYC, Intel Xeon).", "r²SCAN relaxation, 128 runs (163 atoms): 99 to 826 s each on 16 vCPUs (AMD EPYC, Intel Xeon).", "HSE06 single point, 4 runs (163 atoms): 669 to 952 s each on 16 vCPUs (Intel Xeon)."]}